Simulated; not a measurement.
{"formula": "Li2BeBr4", "space_group": "I-42m", "property": "orbital make-up of the electronic states", "method": {"name": "r²SCAN+rVV10, with Löwdin's projections of the states", "program": "our DFT code", "known_error": "In our tests on 61 crystals, our DFT code and VASP agreed within 0.05 eV on a centre and 1 point on a share nine times in ten, but another choice of orbitals often changes a share by 10 to 60% of itself, and typically moves a centre by 0.1 eV, or by 0.3 for an early metal's d and 0.7 for a metal's p."}, "notes": ["Our DFT code projects the states on free atoms' orbitals, made orthogonal by Löwdin's method, and our own script averages over energy, so counts and shares are approximate.", "A shell's centre is the mean energy of the middle 80% of its filled states, over all its element's atoms, and its marks are the means around their 10% and 90% points. Its count includes its share of the bonds, so a formally empty shell has one too.", "Energies are from the valence-band top, and states are counted down to −17 eV. A shell may have gaps between its marks, so its centre is a mean and needn't be a level. Weight in a distant band can pull a mark far out, and the centre too.", "The shares of the highest filled and the lowest empty state are means over any states that are degenerate with them. Those within 0.3 eV can differ, since a flatter band nearby can outweigh that state.", "These states are calculated without spin–orbit coupling, which would split Br 4p.", "The remaining notes are on the crystal's structure and ground state.", "The gap of a halide in r²SCAN+rVV10 is typically 25 to 35% too narrow, by our tests."], "caution": "Some of these results are doubtful; see the notes after them.", "values": {"filled_shells": {"Br 4p": {"electrons_per_atom": 5.5, "centre_eV": -1.25, "lower_mark_eV": -2.9, "upper_mark_eV": -0.2}}, "shares_within_0.3_eV_of_the_valence_band_top_percent": {"Br 4p": 99, "the rest": 1}, "shares_within_0.3_eV_of_the_conduction_band_bottom_percent": {"Br 4p": 4, "the rest": 96}, "shares_of_the_highest_filled_state_percent": {"Br 4p": 99, "the rest": 1}, "shares_of_the_lowest_empty_state_percent": {"Br 4p": 2, "the rest": 98}}, "structure": {"cell": {"a": 5.86, "c": 10.327}, "sites": [["Li", "4d", 0, 0.5, 0.25], ["Be", "2a", 0, 0, 0], ["Br", "8i", 0.2225, 0.2225, 0.1151]], "relaxed_in": "r²SCAN+rVV10", "starting_structure": "a calculated one from the Alexandria database"}, "ground_state": {"method": "r²SCAN+rVV10", "program": "our DFT code", "energy_above_hull_meV_per_atom": 17, "magnetic_order": "none"}, "notes_on_the_results": {"notes": ["The rest of the states lies in shells that aren't named, such as most elements' outer s, or in no orbital, as between the atoms. At the conduction-band bottom it is so large that the named shells are a poor description. Most metals' empty p shells aren't projected on, so their neighbours' counts and shares take in part of that weight.", "The remaining notes are on the crystal's structure and ground state.", "The crystal lies 17 meV per atom above another structure of this formula, one built by analogy in space group Pnma."]}, "run_times": {"this_property": ["Our DFT code, r²SCAN+rVV10 single point with density of states (7 atoms, 5×5×5 k-mesh, 11×11×11 k-mesh for the density of states): 6 s on 16 vCPUs (AMD EPYC)."]}}